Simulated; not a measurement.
{"step": "SiH3* → SiH2* + H*", "face": "NiSi₂(111)", "about": "Part of a network of reactions for the thermal atomic layer deposition of NiSi2 on itself. The slab was cut from the crystal at rev-vdW-DF2's lattice (a = 5.437 Å), and is 10.9 Å thick, with its lowest 50% of atoms held and Si outermost. In rev-vdW-DF2 it had the lowest surface energy of 18 endings of 9 low-index faces that aren't polar, each in its smallest cell, at chemical potentials midway between those of the film's equilibria with its two neighbouring solids. In rev-vdW-DF2's tests of this slab with Cl, CO and an adatom, a finer k-mesh than the energies' moved an energy of adsorption by up to 0.02 eV (2.5%), a wider cell (where the site was the same) by 0.009 eV (1.1%), and more held layers by 0.01 eV (1.2%), where the percentages are of those energies' mean size.", "method": "Plane-wave PAW DFT in our DFT code. rev-vdW-DF2 made the structures and vibrations, from starts that learned potentials proposed, and r²SCAN+rVV10, optB88-vdW and RPBE are single points on those structures. optB88-vdW is close kin to rev-vdW-DF2, so their agreement shows little, and RPBE has no dispersion, so it binds large fragments too weakly. A star marks what is adsorbed. Each fragment is alone in its cell on a clean face, where a film that grows is crowded and rough. Energies are electronic, with no zero-point energy unless they say so. The slab is Ni36Si72, with its lowest 54 atoms held, in a cell of 1.15 nm² by 27.5 Å, with a dipole correction. Its k-mesh is 2×2 shifted for structures and 3×3 shifted for energies, which are extrapolated from a Gaussian smearing of 0.2 eV. Each energy had a search for lower electronic states. rev-vdW-DF2's also tested for a magnet, and the other methods have spin only where it found one. Wavenumbers are with the slab held still, so by the reduced mass the stretch of a bond to one of its atoms is too low, by up to about half where that atom is much the lighter. Reactants and products are each at their lowest found, and apart, from runs that aren't among those timed here. Atoms count as bonded within 1.22 times the sum of their covalent radii plus 0.1 Å, and hollows of different stacking aren't told apart.", "search": "The learned potential PET-MAD began 18 scans and 40 guesses with the bonds half made, and refined the lowest, which it also tried at 24 other places. Another learned potential climbed from 32 copies of the lowest tops. DFT tried 2 of the lowest paths, and a lower one may exist. Moves between sites and conformers are taken to be faster than the step. One calculator jumped between all these structures, which is the likely cause of any warning on its trajectory's energy.", "known_errors": ["Against 15 barriers of small molecules on Ru, Rh, Ir and NiAl, derived from measurements (three are those of functionals that match molecular beams, one of them RPBE), the mean absolute error was 0.41 eV (46% of the mean size) in rev-vdW-DF2, 0.50 (55%) in r²SCAN+rVV10, 0.35 (39%) in optB88-vdW and 0.16 (18%) in RPBE. On average rev-vdW-DF2 put the 7 from the gas 0.56 eV (77%) too low, the 5 splittings on the surface 0.29 eV (31%) too low and the 3 recombinations 0.28 eV (22%) too high. In rev-vdW-DF2, 29 differences between them of over 0.2 eV (0.87 on average) were 58% off, and 86% had the right sign. So rev-vdW-DF2 missed our pass mark (0.2 eV and 25%, with differences under 50% off and 85% right in sign). RPBE met it. Trends between faces are barely tested. No measured case had a halogen, a precursor or a large ligand, or was on Mo or a silicide.", "A random 162 steps were searched again on PET-MAD alone, about three times as hard and from another seed. In rev-vdW-DF2 its top was over 0.1 eV lower (about 14% of a typical barrier) in 24, and that much higher in 11. Only 10 of the lower ones were converged saddles that lead to the products, and those were at most 0.5 eV lower.", "As a test of the program alone, VASP made r²SCAN+rVV10 single points on the same structures for 1099 steps of smaller fragments without spin. Its barriers differed from our DFT code's by a mean 0.004 eV (0.6% of their mean size), and by at most 0.03."], "outcome": "The top is a saddle that was converged on DFT's forces, with a negative curvature along its mode. DFT relaxations from its two sides gave the structures before and after it. Those could stop at 0.05 eV/Å, so either may be a shelf and no true minimum.", "top_above_the_reactants_eV": {"rev-vdW-DF2": 0.74, "r²SCAN+rVV10": 0.82, "optB88-vdW": 0.84, "RPBE": 0.83, "range": "0.10 eV, 12% of their mean size (0.10 eV without RPBE)"}, "reaction_energy_eV": {"rev-vdW-DF2": 0.04, "r²SCAN+rVV10": -0.04, "optB88-vdW": 0.12, "RPBE": 0.11, "range": "0.16 eV, of values near zero (0.16 eV without RPBE)", "signs": "differ"}, "rates": {"about": "By transition-state theory, at kT/h over the highest in free energy of the top and the two sides, with no tunnelling, diffusion or count of equivalent paths. Where two fragments meet, a constant is per site, and is to be multiplied by both coverages. The adsorbate's atoms vibrate harmonically on a rigid slab, with imaginary modes and those under 50 cm⁻¹ raised to that, which understates the entropy of what is loosely bound.", "°C": [200, 300, 400], "forward": {"rev-vdW-DF2_zero_point_change_to_the_top_eV": -0.05, "rev-vdW-DF2_prefactor_over_the_top_at_300_°C_per_s": "1.0e+12", "log10_rate_constant_per_s": {"rev-vdW-DF2": [4.7, 6.0, 6.9], "r²SCAN+rVV10": [3.8, 5.2, 6.3], "optB88-vdW": [3.6, 5.1, 6.1], "RPBE": [3.7, 5.1, 6.2], "range": [1.1, 0.9, 0.8], "range_without_RPBE": [1.1, 0.9, 0.8]}}, "backward": {"rev-vdW-DF2_zero_point_change_to_the_top_eV": -0.03, "rev-vdW-DF2_prefactor_over_the_top_at_300_°C_per_s": "8.4e+12", "log10_rate_constant_per_s": {"rev-vdW-DF2": [5.8, 7.1, 8.0], "r²SCAN+rVV10": [4.0, 5.6, 6.7], "optB88-vdW": [5.5, 6.9, 7.8], "RPBE": [5.5, 6.8, 7.7], "range": [1.8, 1.5, 1.3], "range_without_RPBE": [1.8, 1.5, 1.3]}}}, "in_rev-vdW-DF2": {"apart": {"SiH3*": "Si to 1 Si", "H*": "H to 1 Si", "SiH2*": "Si to 1 Ni and 2 Si"}, "along_the_path": {"before": {"eV_against_the_top_on_the_structures_mesh": -0.26, "parting_Si1–H3_Å": 1.5, "bonded": "Si to 1 Ni and 3 Si"}, "top": {"eV_against_the_top_on_the_structures_mesh": 0.0, "parting_Si1–H3_Å": 1.59, "bonded": "Si to 1 Ni and 2 Si"}, "after": {"eV_against_the_top_on_the_structures_mesh": -0.78, "parting_Si1–H3_Å": 3.09, "bonded": "Si to 1 Ni and 2 Si; H to 1 Si"}}, "at_the_top": {"bonds_to_the_slab_Å": {"Si1–Ni(s)": [2.33], "Si1–Si(s)": [2.65, 2.66]}, "own_bonds_Å": {"Si1–H2": 1.5, "Si1–H3": 1.59, "Si1–H4": 1.5}, "bader_charge_e": 0.02, "bader_charges_e": {"Si1": 1.86, "H2": -0.62, "H3": -0.61, "H4": -0.62}, "work_function_eV": {"clean": 4.74, "with_it": 4.67}, "d_band_centre_of_the_bonded_atoms_when_clean_eV": -2.67, "largest_move_of_a_slab_atom_Å": 0.1, "wavenumbers_cm-1": "369i 112 144 266 392 466 743 839 884 1600 2084 2123", "structure_Å": "Si1 0.00 0.00 1.65; H2 0.54 1.00 2.63; H3 -1.58 0.04 1.87; H4 0.20 -1.41 2.14; Ni(s) 0.02 0.47 -0.63; Si(s) -1.99 -0.60 0.01; Si(s) 2.02 -0.63 0.03"}}, "run_times": ["a search for a fragment's poses with the learned potential PET-MAD (112 atoms): 227 s on 16 vCPUs (AMD EPYC).", "a search for a step's saddles with the learned potential PET-MAD (112 atoms): 1,935 s on 16 vCPUs (AMD EPYC).", "rev-vdW-DF2 search for a saddle and its ends in our DFT code, with the learned potential PET-MAD choosing the steps (112 atoms): 770 s on 16 vCPUs (AMD EPYC).", "rev-vdW-DF2 relaxation of a slab in our DFT code (108 atoms): 33 s on 16 vCPUs (AMD EPYC).", "rev-vdW-DF2 single point on a slab in our DFT code, with a search for lower electronic states, 3 runs (108 to 112 atoms): 26 to 330 s each on 16 vCPUs (AMD EPYC).", "r²SCAN+rVV10 single point on a slab in our DFT code, with a search for lower electronic states, 2 runs (108 to 112 atoms): 128 to 255 s each on 16 vCPUs (AMD EPYC).", "optB88-vdW single point on a slab in our DFT code, with a search for lower electronic states, 2 runs (108 to 112 atoms): 47 to 70 s each on 16 vCPUs (AMD EPYC, Intel Xeon).", "RPBE single point on a slab in our DFT code, with a search for lower electronic states, 2 runs (108 to 112 atoms): 45 to 52 s each on 16 vCPUs (AMD EPYC).", "searches for saddles and their ends with a learned potential, and not DFT (112 atoms): 23 s on one shared H100.", "rev-vdW-DF2 force constants of an adsorbate by finite differences in our DFT code (112 atoms): 598 s on 16 vCPUs (AMD EPYC)."]}